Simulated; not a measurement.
{"formula": "RbBa2OsO6", "space_group": "P2_1/c", "property": "Mössbauer parameters", "of": {"nucleus": "189Os"}, "method": {"name": "r²SCAN", "program": "dft", "known_error": "These runs use the DFT code's usual PAW data, as the ground state did."}, "notes": ["The parameters are for atoms at rest. Velocities are for the γ ray of 36.2 keV. The coupling is eQVzz, for the ground level's tabulated quadrupole moment Q of +860 mb (Stone, IAEA, INDC(NDS)-0833, 2021).", "The hyperfine field rests on the calculated magnetic order, leaves out its orbital and dipolar parts, which can be as large, and isn't given as a value. It has hardly been tested at this nucleus, and may be several times off.", "The isomer shift is against a source of ¹⁸⁹Ir, from the density at the nucleus by a straight line that is fitted to the measured shifts of 5 sites. So few sites, none of them in an alloy, make the known error itself unsure, and three of them are complex ions, which we calculated in salts of our own choice. We haven't compared this nucleus's calculated couplings with measured ones.", "Spin–orbit coupling is left out, which can move the gradients at and beside Os. In our tests it moved some heavy elements' by next to nothing, and Bi's in Bi₂Se₃ by over half.", "The gradients are those of the magnetic state, whose order, uneven filling of the orbitals or slight distortion can give a site a gradient or an asymmetry that the structure's symmetry forbids.", "The gradient at Os depends on how its open d shell is filled, which spin–orbit coupling, left out here, can change. In our tests on four salts of Fe with nearly degenerate d orbitals, the splittings were mostly 1.6 to 3 times too large.", "The remaining notes are on the crystal's structure and ground state.", "Without a U, r²SCAN can turn an insulating oxide or halide with moments into a metal.", "The magnetic orders were compared without spin–orbit coupling, which is strong on Os, and can change which is lowest.", "r²SCAN can give a metal moments that are too large, or that the real one lacks, and can choose the wrong order."], "caution": "The crystal's structure or ground state is in some doubt; see the notes after the results.", "values": {"sites": {"Os": {"isomer_shift_mm_per_s": -1.88, "quadrupole_coupling_mm_per_s": 14.53, "Vzz_1e21_V_per_m2": 20.4, "asymmetry": 0.43, "Vzz_axis": "at 20° to its shortest bond (to O)", "contact_hyperfine_field_T": null}}}, "structure": {"cell": {"a": 5.988, "b": 6.521, "c": 10.59, "beta": 124.01}, "sites": [["Rb", "2a", 0, 0, 0], ["Ba", "4e", 0.2295, 0.0547, 0.7441], ["Os", "2d", 0.5, 0, 0.5], ["O", "4e", 0.2086, 0.1517, 0.466], ["O", "4e", 0.2786, 0.7393, 0.923], ["O", "4e", 0.4036, 0.0659, 0.3003]], "relaxed_in": "r²SCAN", "starting_structure": "a calculated one from the Alexandria database"}, "ground_state": {"method": "r²SCAN", "program": "dft", "energy_above_hull_meV_per_atom": 37, "magnetic_order": "ferromagnetic", "kind_of_order_is_decided_in_this_method": false}, "notes_on_the_results": {"notes": ["At Os the calculation gives a contact hyperfine field of −35.7 T, counted as positive along the crystal's net spin moment.", "By Löwdin's projections in the DFT code, Os's d orbitals hold 5.45 electrons, and dxy + dx²−y² − (dxz + dyz)/2 − dz² is +0.34, with z along the axis of Vzz. These counts move charge from anions to cations, so they compare only between sites with like neighbours, and to about 0.03 electron. A positive imbalance makes Vzz more positive, but uneven p orbitals, which aren't counted, often outweigh it.", "The remaining notes are on the crystal's structure and ground state.", "The magnetic order is undecided, since the lowest states are too close to rank with confidence."]}, "run_times": {"this_property": ["r²SCAN single point with electric field gradients (20 atoms, 560 k-points, spin-polarised): 2.0 min on 16 vCPUs (Intel Xeon).", "r²SCAN single point with electric field gradients on a coarser k-mesh as a check (20 atoms, 294 k-points, spin-polarised): 3.9 min on 16 vCPUs (Intel Xeon).", "r²SCAN single point (20 atoms, 288 k-points, spin-polarised): 2.8 min on 16 vCPUs (Intel Xeon).", "Together these used 2.3 vCPU-hours."]}}